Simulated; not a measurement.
{"formula": "Sc2V2O7", "space_group": "C2/m", "property": "band gap", "method": {"name": "HSE06, without phonons or spin–orbit coupling", "program": "dft", "known_error": "In our tests on seven magnetic oxides of Ti or V, HSE06's gap was 0.9 to 2.2 eV wider than the measured one."}, "notes": ["The least direct gap is taken within one spin.", "HSE06 can hold up moments and open a false gap in a compound that is really a metal, as many with one d electron or a mixed valence are.", "Coordinates of k are in the reciprocal axes of the conventional cell.", "The remaining notes are on the crystal's structure and ground state.", "r²SCAN+U can choose the wrong magnetic order, or give one to a crystal that really has none.", "A U can give moments to a compound with one d electron that really has none, as it does the metal SrVO₃, and VO₂, whose ions really pair."], "caution": "The crystal's structure or ground state is in some doubt; see the notes after the results.", "structure": {"cell": {"a": 6.251, "b": 8.918, "c": 5.099, "beta": 99.93}, "sites": [["Sc", "4g", 0, 0.3134, 0], ["V", "4i", 0.2525, 0, 0.3956], ["O", "2c", 0, 0, 0.5], ["O", "4i", 0.4285, 0, 0.7293], ["O", "8j", 0.2264, 0.1702, 0.2018]], "relaxed_in": "r²SCAN+U (U = 1 eV on V)", "starting_structure": "a calculated one from the Materials Project"}, "values": {"band_gap_eV": 1.28, "gap_type": "indirect", "valence_top_at": "zone-boundary point k = (0, 1, 0)", "conduction_bottom_at": "zone-boundary point k = (0.5, 0.5, 0)", "least_direct_gap_eV": 1.53, "least_direct_gap_at": "zone-boundary point k = (0.5, 0.5, 0)", "sizes_of_the_largest_moments_within_atomic_spheres_μB": {"V": 0.81, "O": 0.26}}, "ground_state": {"method": "r²SCAN+U", "program": "dft", "energy_above_hull_meV_per_atom": 18, "band_gap_eV": 0.59, "magnetic_order": "ferromagnetic", "kind_of_order_is_decided_in_this_method": false}, "notes_on_the_results": {"notes": ["Both edges belong to the majority spin.", "The remaining notes are on the crystal's structure and ground state.", "Learned potentials relaxed some other structures of this formula and put them higher, and DFT didn't calculate them, so one may still be lower.", "The magnetic order is undecided, since the lowest states are too close to rank with confidence."]}, "run_times": {"this_property": ["HSE06 single point with band energies (11 atoms, 48 k-points, bands at 5 k-points, spin-polarised): 1.8 min on 16 vCPUs (AMD EPYC)."]}}